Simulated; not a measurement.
{"formula": "AmV2O5", "space_group": "Pmmn", "property": "effective masses", "method": {"name": "r²SCAN+U without spin–orbit coupling or phonons, as the bare bands' conductivity masses, averaged over each edge's carriers at 300 K", "program": "The DFT code and BoltzTraP2 26.3.1", "known_error": "Our tests don't cover masses that fail their checks, or that are from a gap under 0.1 eV."}, "notes": ["Carrier masses, by BoltzTraP2 on the DFT code's bands in r²SCAN+U without spin–orbit coupling, whose gap is 0.10 eV. They are averaged over the carriers in all of a band edge's valleys at 300 K, with one relaxation time. Below, k is in the reciprocal axes of the conventional cell. The figures in these notes are only a guide, and aren't given as values.", "These masses can depend strongly on the U, and with the same U two codes differed by a quarter in one of our tests. Real carriers in such a crystal may hop as small polarons, which are left out.", "In reality an actinide's 5f bands are much changed by spin–orbit coupling and by correlation, which are left out, so the figures for any edge that is made of them are only a rough guide.", "The remaining notes are on the crystal's structure and ground state.", "Nearly all the compounds of Am from which the hull is built are copies of like elements' compounds, so a missing competing phase is likelier than usual.", "A partly filled 5f shell has several states in r²SCAN, and a calculation can end in one that is up to 0.1 eV per atom above the lowest, with another gap and another ranking of the magnetic orders. In our tests against measurement, r²SCAN bound trivalent americium too weakly, by about 0.8 eV for each Am atom, and tetravalent by 0.4. So it can make americium divalent where it really isn't.", "The ground state's moments on americium are the spins alone, without the orbital moments that spin–orbit coupling brings. In trivalent americium, the usual kind, the orbital moment cancels the spin, so americium may really have no moment.", "r²SCAN puts the filled 5f levels of americium too high and the empty ones too low, so the real gap may be much wider than r²SCAN's, as it was by 1.5 to 2 eV in our tests of three dioxides.", "r²SCAN+U can choose the wrong magnetic order, or give one to a crystal that really has none."], "caution": "Some of these results are doubtful; see the notes after them.", "structure": {"origin_choice": 2, "cell": {"a": 3.609, "b": 11.477, "c": 5.025}, "sites": [["Am", "2a", 0.25, 0.25, 0.1341], ["V", "4e", 0.25, 0.5952, 0.3919], ["O", "2b", 0.25, 0.75, 0.5509], ["O", "4e", 0.25, 0.0758, 0.461], ["O", "4e", 0.25, 0.6253, 0.0621]], "relaxed_in": "r²SCAN+U (U = 1 eV on V)", "starting_structure": "a guess, made by putting other elements into another crystal's structure, with its cell estimated from like compounds, by learned potentials and a fit to DFT's volumes"}, "values": {"electron_mass_mₑ": null, "hole_mass_mₑ": null}, "ground_state": {"method": "r²SCAN+U", "program": "dft", "energy_above_hull_meV_per_atom": 52, "magnetic_order": "ferromagnetic"}, "notes_on_the_results": {"notes": ["Electrons, whose edge lies at a point near k = (0.27, 0, 0.5): 1.97 mₑ along a, 4.03 along b and 4.43 along c, with a harmonic mean of 3.05. Their density-of-states mass, that of one band with both spins which would hold as many carriers as all their valleys do, is 2.88 mₑ. At the edge's own wavevector, the next band of its spin lies 0.32 eV higher. Among the states within 0.1 eV of the edge, that vertical distance falls to zero. The other spin's edge lies about 1.08 eV higher.", "Holes, whose edge lies at a point near k = (0.27, 0, 0.5): 4.77 mₑ along a, 8.21 along b and 11.1 along c, with a harmonic mean of 7.11. Their density-of-states mass, that of one band with both spins which would hold as many carriers as all their valleys do, is 7.13 mₑ. At the edge's own wavevector, the next band of its spin lies 0.06 eV lower. Among the states within 0.1 eV of the edge, that vertical distance falls to zero. The other spin's edge lies about 3.64 eV lower.", "With a gap under 0.1 eV the masses are unsure, since a slight error in the levels could close it, or change a light mass greatly."]}, "run_times": {"this_property": ["r²SCAN+U single point with band energies, 7 runs (16 atoms, 216 k-points, spin-polarised): from 38 s (bands at 56 k-points) to 5.7 min (bands at 261 k-points) on 16 vCPUs (Intel Xeon), summing to 12 min.", "BoltzTraP2, band interpolation and Boltzmann transport (16 atoms, 20 bands, 580 irreducible k-points): 31 s on 4 vCPUs (Intel Xeon).", "Together these used 3.3 vCPU-hours."]}}